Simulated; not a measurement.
{"formula": "NbAs", "space_group": "I4_1md", "property": "dilute substitutional solute", "of": {"solute": "Ag"}, "method": {"name": "r²SCAN supercell, relaxed in a fixed cell and corrected for its strain", "program": "our DFT code", "known_error": "In pure non-magnetic metals, plain r²SCAN missed 22 measured heats of solution by 0.13 eV on average and up to 0.5, 32 changes of volume by 0.6 Å³ and up to 3.8, with transition metals' the worst, and 18 bindings with a vacancy by 0.07 eV and up to 0.2, and all three heats at saturation were 0.3 to 0.7 eV too high; no compound was checked."}, "notes": ["One atom of Ag took the place of one of Nb or As in a supercell of 48 atoms that repeats every 9.8 Å, and the atoms were relaxed in the fixed cell. Each of two unlike sites was calculated.", "No site between the atoms was calculated. Each relaxation kept its starting symmetry, so a lower form with less would have been missed. Zero-point motion and the entropy of vibrations are left out."], "caution": "Some of these results are doubtful; see the notes after them.", "values": {"replaces": "Nb", "heat_of_solution_from_its_element_eV": 2.4, "chemical_potential_of_the_replaced_atom_for_that_heat_from_its_element_eV": -1.35, "heat_of_solution_at_saturation_eV": 2.4, "change_of_volume_Å3_per_solute_atom": 5.7}, "structure": {"cell": {"a": 3.458, "c": 11.763}, "sites": [["Nb", "4a", 0, 0, 0], ["As", "4a", 0, 0, 0.4178]], "relaxed_in": "r²SCAN", "starting_structure": "a measured one from the Crystallography Open Database"}, "ground_state": {"method": "r²SCAN", "program": "our DFT code", "energy_above_hull_meV_per_atom": 0, "magnetic_order": "none"}, "notes_on_the_results": {"notes": ["Its heat of solution on Nb is 2.40 eV, counted from fcc Ag (space group Fm-3m). That is for the growth of the host that favours the solute most, with a chemical potential, counted from the element at 0 K, of −1.35 eV for Nb, in equilibrium with solid NbAs₂ from the Materials Project. It would be 3.04 eV on As, in the growth that favours each. So those differences aren't site preferences. In a growth in which the host is poorest in Nb, the Ag prefers the site of Nb to that of As by 1.65 eV. In a growth in which the host is poorest in As, the Ag prefers the site of As to that of Nb by 0.38 eV. None of the compounds of Ag that were calculated would form first in that growth, so the heat at saturation is the same. The higher that is, the less dissolves.", "Relaxing moves the nearest atoms: 6 As by 0.07 Å outwards on average. By the cell's stress and the host's bulk modulus, each atom of Ag would swell the crystal by 5.7 Å³, or 32% of a mean atom's volume. For the fixed cell's strain, 0.01 eV has been taken off its energy there. The Ag has next to no moment.", "Only the neutral solute was calculated. The host's bands only touch or overlap slightly, so the real crystal may have a gap, and a charged solute may then cost less.", "The remaining notes are on the crystal's structure and ground state.", "Only estimates put some other structures of this formula higher, so one may still be lower. They rest partly on a stored DFT result in ABINIT's r²SCAN, shifted by a fit to the scale of our DFT code's r²SCAN, and partly on a structure that a learned potential relaxed, and DFT didn't.", "The ground state's bands, in r²SCAN, touch or overlap only slightly, and that functional can close a real gap."]}, "run_times": {"this_property": ["Choice of a supercell: 3 s on 16 vCPUs (AMD EPYC).", "Our DFT code, r²SCAN single point, 7 runs: from 20 s (4 atoms, 2,304 k-points) to 2.3 min (48 atoms, 192 k-points) on 16 vCPUs (AMD EPYC), summing to 8.0 min.", "Our DFT code, r²SCAN relaxation in a fixed cell, 4 runs (48 atoms, 3×3×3 k-mesh): from 42 s (4 steps) to 60 s (5 steps) on 16 vCPUs, summing to 3.4 min.", "Together these used 3.0 vCPU-hours.", "Its runs, timed or not, include those on the perfect crystal, but not any shared ones behind its elements' energies and its competing phases."]}}